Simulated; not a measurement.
{"formula": "Y2AgP2O", "space_group": "C2/m", "property": "band gap under pressure", "method": {"name": "r²SCAN, from cells of slightly less and more volume with the shape and atoms relaxed, at 0 K", "program": "dft", "known_error": "In our tests of r²SCAN on nine mostly stiff crystals without moments, the gap's dE/d ln V was on average 1.0 eV from the measured one and its dE/dP 7 meV per GPa, though a soft crystal's error per GPa can be many times that."}, "notes": ["The remaining notes are on the crystal's structure and ground state.", "r²SCAN puts Cu's and Ag's filled d levels too high, so such a compound's gap is typically 0.6 to 1.1 eV too narrow, and can close."], "caution": "Some of these results are doubtful; see the notes after them.", "structure": {"cell": {"a": 14.785, "b": 4.062, "c": 10.634, "beta": 135.46}, "sites": [["Y", "4i", 0.124, 0, 0.3079], ["Y", "4i", 0.1809, 0, 0.7024], ["Ag", "4i", 0.3574, 0, 0.1042], ["P", "4i", 0.1432, 0, 0.0467], ["P", "4i", 0.4653, 0, 0.5651], ["O", "4i", 0.2863, 0, 0.6257]], "relaxed_in": "r²SCAN", "starting_structure": "a guess, made by putting other elements into a structure that a learned potential had relaxed, and scaling its cell"}, "values": {"gap_slope_with_pressure_meV_per_GPa": -40.6, "gap_slope_with_log_volume_eV": 3.71, "least_direct_gap_slope_with_log_volume_eV": null, "hydrostatic_bulk_modulus_GPa": 91.4}, "ground_state": {"method": "r²SCAN", "program": "dft", "energy_above_hull_meV_per_atom": 92, "band_gap_eV": 0.11, "magnetic_order": "none"}, "notes_on_the_results": {"notes": ["With 1% less and more volume (steps of 0.01 in ln V), and the shape and atoms relaxed, the pressure changes by +0.93 and −0.89 GPa, which is a bulk modulus of 91.4 GPa. Each 1% of volume changes a by 0.54%, b by 0.25% and c by 0.40%, and the angles too.", "The r²SCAN gap changes by −37 meV when squeezed and by +37 meV when stretched, so dE/d ln V is 3.71 eV and dE/dP is −40.6 meV per GPa.", "The least direct gap changes by −32 meV when squeezed and by +26 meV when stretched. Those make no single slope. The squeezed side alone gives a dE/d ln V of 3.20 eV and the stretched side 2.59, and neither counts as a result.", "The remaining notes are on the crystal's structure and ground state.", "The crystal's relaxation moved far from the starting structure."]}, "run_times": {"this_property": ["r²SCAN relaxation in a fixed cell, 7 runs (12 atoms, 180 k-points): from 8 s (1 step) to 23 s (6 steps) on 16 vCPUs (AMD EPYC), summing to 1.8 min.", "r²SCAN single point with band energies, 3 runs (12 atoms, 120 k-points, bands at 171 k-points): 11 to 14 s each on 16 vCPUs (AMD EPYC), summing to 37 s.", "Together these used 39 vCPU-minutes."]}}